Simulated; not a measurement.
{"formula": "Sb2O3", "space_group": "Fd-3m", "property": "effective masses", "method": {"name": "r²SCAN+rVV10 without spin–orbit coupling or phonons, as the bare bands' conductivity masses, averaged over each edge's carriers at 300 K", "program": "The DFT code and BoltzTraP2 26.3.1"}, "notes": ["The distance to the next band is the least at one k-point, among the states within 0.1 eV of the edge.", "Spin–orbit coupling on its heavy atoms can change the masses markedly.", "Coordinates of k are in the reciprocal axes of the conventional cell.", "The remaining notes are on the crystal's structure and ground state.", "In a crystal of molecules, the gap in r²SCAN+rVV10 was typically 35 to 45% narrower than by G₀W₀ in our tests."], "caution": "Some of these results are doubtful; see the notes after them.", "structure": {"origin_choice": 2, "cell": {"a": 11.096}, "sites": [["Sb", "32e", 0.2409, 0.2409, 0.2409], ["O", "48f", 0.3123, 0.125, 0.125]], "relaxed_in": "r²SCAN+rVV10", "starting_structure": "a measured one from the Crystallography Open Database"}, "values": {"electron_mass_mₑ": 0.61, "electron_density_of_states_mass_mₑ": 1.3, "effective_density_of_conduction_states_at_300_K_per_cm3": 3.7e+19, "conduction_bottom_at": "Γ", "distance_to_the_next_conduction_band_eV": 0.0, "hole_mass_mₑ": 3.9, "hole_density_of_states_mass_mₑ": 19, "effective_density_of_valence_states_at_300_K_per_cm3": 2e+21, "valence_top_at": "near k = (0.62, 0.62, 0)", "distance_to_the_next_valence_band_eV": 0.0}, "ground_state": {"method": "r²SCAN+rVV10", "program": "dft", "energy_above_hull_meV_per_atom": 0, "magnetic_order": "none"}, "notes_on_the_results": {"notes": ["Three bands meet at the conduction bottom, to within 5 meV.", "HSE06 puts the valence top at L, so the holes' masses may differ from these."], "on_the_method": {"known_error": "We have no test on crystals of molecules or on bands as narrow as its holes', whose masses depend strongly on the functional, and whose real carriers often hop as small polarons."}}, "run_times": {"this_property": ["r²SCAN+rVV10 single point with band energies, 2 runs (20 atoms, 3×3×3 k-mesh): 11 s (bands at 1 k-point) and 21 s (bands at 16 k-points) on 4 vCPUs (Intel Xeon).", "r²SCAN+rVV10 single point with band energies, 5 runs (20 atoms, 3×3×3 k-mesh): from 8 s (bands at 96 k-points) to 56 s (bands at 320 k-points) on 16 vCPUs, summing to 2.5 min.", "BoltzTraP2, band interpolation and Boltzmann transport (20 atoms, 9 bands, 367 irreducible k-points): 13 s on 4 vCPUs (AMD EPYC).", "Together these used 44 vCPU-minutes."]}}